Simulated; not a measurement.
{"formula": "Ba2RuIrO6", "space_group": "R-3m", "property": "magnetocrystalline anisotropy and orbital moments", "method": {"name": "r²SCAN with spin–orbit coupling, in the projected form, by second variation", "program": "dft", "known_error": "Our tests hardly cover such a crystal, and so don't give its error. r²SCAN has no unique form for spins that can tilt. On 60 random magnets with small cells, in the DFT code but with older PAW data and coarser k-meshes, the spin–orbit part in its multicollinear form, which we trust less, differed from the projected form's by a median of 21%, and had the other sign for 6. In the projected form, second variation came within 10% of self-consistent runs for 56 of the 58 of those that had both."}, "notes": ["These values belong to the calculated collinear order, which may well not be the real one, and another order would have others.", "With so heavy an element, second variation can be a third off a self-consistent result.", "With 4d and 5d ions we have set three insulators against measurements, whose sizes are uncertain by a factor of two or three. For SrRu₂O₆ and NaOsO₃ r²SCAN gave the measured easy axis, but a smaller size, by up to about five times, or fifteen with canting left out. For (NH₄)₂ReF₆, with rubidium standing in for its ammonium, it gave about twice the size that a powder's susceptibility suggests, and the other sign.", "The anisotropy is for 0 K, and includes the dipolar energy. We haven't tested the orbital moments against measurements.", "An element's sites are numbered as they come in the structure.", "The remaining notes are on the crystal's structure and ground state.", "The magnetic orders were compared without spin–orbit coupling, which is strong on Ru, and can change which is lowest.", "r²SCAN can choose the wrong magnetic order, or give one to a crystal that really has none."], "caution": "The crystal's structure or ground state is in some doubt; see the notes after the results.", "structure": {"cell": {"a": 5.745, "c": 28.888}, "sites": [["Ba", "6c", 0, 0, 0.1252], ["Ba", "6c", 0, 0, 0.2887], ["Ru", "6c", 0, 0, 0.4097], ["Ir", "3a", 0, 0, 0], ["Ir", "3b", 0, 0, 0.5], ["O", "18h", 0.1544, 0.8456, 0.4539], ["O", "18h", 0.1648, 0.8352, 0.0401]], "relaxed_in": "r²SCAN", "starting_structure": "a calculated one from the Alexandria database"}, "values": {"anisotropy_constant_MJ_per_m3": -2.34, "anisotropy_energy_meV_per_magnetic_atom": -2.0, "easy_plane_at_right_angles_to": "c", "direction_is_clear_of_the_known_error": null, "orbital_moments_μB": {"spins along c": {"Ru": 0.018, "O1": 0.003, "O2": 0.004}, "spins along a": {"Ru": -0.034, "O1": 0.002, "O2": 0.006}}}, "ground_state": {"method": "r²SCAN", "program": "dft", "energy_above_hull_meV_per_atom": 7, "magnetic_order": "antiferromagnetic", "kind_of_order_is_decided_in_this_method": false}, "notes_on_the_results": {"notes": ["In the calculated order, spins are opposed in all of the Ru–Ru pairs at 5.21 Å and in all at 5.52 Å. The real crystal's pattern can be another.", "These values may be far off, even in sign, since it is an insulator whose Ru has a d orbital of the minority spin that is 51% full.", "Spin–orbit coupling is added to the collinear state by second variation. In r²SCAN the spin moments within atomic spheres are Ru ±1.21, O1 ±0.05, O2 ±0.15 μB. Without spin–orbit coupling, and on a rough k-mesh, the gap is about 0.6 eV.", "The spins come out lying in the plane at right angles to c. Along c they cost 2.01 meV per magnetic atom more, so K = −2.34 MJ/m³, to within about 0.02 from the k-points and their smearing.", "In meV per magnetic atom, the energy along a less that along c is made of −2.00 from spin–orbit coupling in second variation and −0.01 from the dipolar fields between the atoms (without a sample's shape). Half the change in each element's spin–orbit energy is Ba +0.14, Ru −1.77, Ir +0.00, O +0.01. That splits what two elements cause together equally between them, and would add up to the first part if second order were exact.", "Orbital moments are means over a site's atoms, projected on orthogonalised (Löwdin) atomic orbitals, in second variation, and positive where parallel to the atom's spin.", "The dipolar part is summed over the spin density of the run without spin–orbit coupling. It leaves out each atom's field on itself, taking an atom to be all the points that lie nearest to it.", "In its projected form, r²SCAN sees the spin density only along the direction that is being tested, so a tilt of the spins away from that direction has no exchange field.", "The finest k-mesh has 512 points, with a smearing of 0.05 eV. The directions are compared by their free energies at that smearing. The PAW data and the cutoff, of 627 eV, are the defaults of the DFT code.", "The remaining notes are on the crystal's structure and ground state.", "The magnetic order is undecided, since a last start reached a state below the one that is given, and no other orders were tried there.", "Relaxed from bonds that are long and short in turn from ion to ion, which the starting structure's symmetry forbids, the crystal reaches a state with opposed spins that lies 23 meV per Ru below the state that is given, with a gap of about 0.6 eV. That shifts atoms by up to 0.30 Å, and the gain includes any tilts or other moves that come with it. So it would distort, and the values are the undistorted crystal's.", "Without a U, the gap in r²SCAN of a compound with moments on an open d shell can be several times too narrow."]}, "run_times": {"this_property": ["r²SCAN single point (20 atoms, 64 k-points, spin-polarised): 26 s on 4 vCPUs (Intel Xeon).", "NumPy and SciPy, dipolar sum over the spin density: 20 s on 4 vCPUs (Intel Xeon).", "r²SCAN single point with force-theorem magnetic anisotropy, continued from the converged state, 2 runs (20 atoms, 64 k-points, spin-polarised): 66 s and 3.9 min (512-point k-mesh for the non-self-consistent bands) on 4 vCPUs (Intel Xeon).", "Together these used 23 vCPU-minutes."]}}